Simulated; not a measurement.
{"formula": "(B2H4Br2)(H2)", "space_group": "P-1", "property": "spin–orbit splittings at the band edges", "method": {"name": "r²SCAN with spin–orbit coupling", "program": "dft", "known_error": "In our tests on 11 semiconductors with no atom heavier than tellurium, r²SCAN's split-off energies were typically 5% under the measured ones (in Carrier and Wei, arXiv:cond-mat/0403409), while its gaps are usually too narrow, and its spin splittings have had only one test against measurement (Sakano et al., arXiv:1205.3005)."}, "notes": ["The bands, and so the gap, were made self-consistent with spin–orbit coupling, with no atom moved.", "The crystal has an inversion, which with time reversal keeps every level twofold, so no band's spins are split.", "Coordinates of k are in the reciprocal axes of the conventional cell.", "The remaining notes are on the crystal's structure and ground state.", "In a crystal of molecules, the gap in r²SCAN+rVV10 was typically 35 to 45% narrower than by G₀W₀ in our tests."], "structure": {"cell": {"a": 4.337, "b": 4.865, "c": 7.564, "alpha": 75.08, "beta": 77.21, "gamma": 88.5}, "sites": [["B", "2i", 0.1434, 0.3704, 0.0042], ["H", "2i", 0.1379, 0.6263, 0.0359], ["H", "2i", 0.3417, 0.3677, 0.8693], ["H", "2i", 0.4745, 0.4337, 0.4904], ["Br", "2i", 0.141, 0.0858, 0.2378]], "relaxed_in": "r²SCAN+rVV10", "starting_structure": "a calculated one from the Open Quantum Materials Database"}, "values": {"r²SCAN_gap_without_the_coupling_eV": 4.34, "r²SCAN_gap_with_the_coupling_eV": 4.31, "valence_top_at": "near k = (0.12, 0.37, −0.29)", "conduction_bottom_at": "zone-boundary point k = (0, 0.5, 0)", "valence_spin_splitting_meV": 0, "valence_spin_splitting_coefficient_α_eV_Å": 0, "conduction_spin_splitting_meV": 0, "conduction_spin_splitting_coefficient_α_eV_Å": 0}, "ground_state": {"method": "r²SCAN+rVV10", "program": "dft", "energy_above_hull_meV_per_atom": 0, "magnetic_order": "none"}, "notes_on_the_results": {"notes": ["Without the coupling, neither edge is a threefold level that lies clear of the other bands, so no split-off energy is given."]}, "run_times": {"this_property": ["r²SCAN single point (10 atoms, 72 k-points): 7 s on 4 vCPUs (Intel Xeon).", "r²SCAN single point (10 atoms, 280 k-points): 6 s on 16 vCPUs (Intel Xeon).", "r²SCAN single point with band energies (10 atoms, 72 k-points, bands at 251 k-points): 7 s on 16 vCPUs (Intel Xeon).", "r²SCAN single point with band energies, 2 runs (10 atoms, 72 k-points): 9 s (bands at 52 k-points) and 10 s (bands at 30 k-points) on 4 vCPUs (Intel Xeon).", "r²SCAN+SOC single point with band energies (10 atoms, 72 k-points, with a search for the band edges over many further k-points): 6 s on 16 vCPUs (Intel Xeon).", "Together these used 6.8 vCPU-minutes."]}}